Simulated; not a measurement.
{"formula": "K3MnSc3Se8", "space_group": "R-3m", "property": "band gap", "method": {"name": "HSE06, without phonons or spin–orbit coupling", "program": "dft", "known_error": "In our tests on 44 magnetic insulators of 3d metals, HSE06 missed the measured gap, mostly an edge of absorption, by 0.7 eV on average, and was usually too wide."}, "notes": ["Whether the gap is direct is judged in the zone of the magnetic cell, which is twice as large as the crystal's primitive cell and folds its bands.", "HSE06 can hold up moments and open a false gap in a compound that is really a metal, as many with one d electron or a mixed valence are.", "The remaining notes are on the crystal's structure and ground state.", "r²SCAN+rVV10 can choose the wrong magnetic order, or give one to a crystal that really has none."], "caution": "The crystal's structure or ground state is in some doubt; see the notes after the results.", "values": {"band_gap_eV": 0.48, "gap_type": "indirect", "least_direct_gap_eV": 0.6}, "structure": {"cell": {"a": 7.739, "c": 22.995}, "sites": [["K", "9d", 0.5, 0, 0.5], ["Mn", "3a", 0, 0, 0], ["Sc", "9e", 0.5, 0, 0], ["Se", "6c", 0, 0, 0.2675], ["Se", "18h", 0.1585, 0.8415, 0.0628]], "relaxed_in": "r²SCAN+rVV10", "starting_structure": "a calculated one from the Alexandria database"}, "ground_state": {"method": "r²SCAN+rVV10", "program": "dft", "energy_above_hull_meV_per_atom": 45, "band_gap_eV": 0.2, "magnetic_order": "antiferromagnetic"}, "notes_on_the_results": {"notes": ["The remaining notes are on the crystal's structure and ground state.", "Calculated moments can open a gap as narrow as this crystal's in one that is really a metal, as r²SCAN's do in TaSe₂, though a real gap may also be wider."]}, "run_times": {"this_property": ["HSE06 single point with band energies, 3 runs (30 atoms, 12 k-points, spin-polarised): from 3.4 min (bands at 5 k-points) to 4.2 min (bands at 6 k-points) on 32 vCPUs (Intel Xeon), summing to 12 min.", "PBEsol+U single point, 6 runs (30 atoms, 4 k-points, spin-polarised): 24 to 41 s each on 4 vCPUs (Intel Xeon), summing to 3.6 min.", "PBEsol+U search for the lowest filling of the orbitals (30 atoms, 4 k-points, spin-polarised, light settings): 2.5 min on 4 vCPUs (Intel Xeon).", "Together these used 6.6 vCPU-hours."]}}